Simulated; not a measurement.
{"formula": "Ti2RhCu3", "space_group": "Fddd", "property": "magnetic ground state among collinear orders", "method": {"name": "r²SCAN", "program": "dft", "known_error": "On metals with no moment on V to Ni or in an f shell in our tests, it told rightly whether a magnet has a net moment or is an antiferromagnet in 4 of 7, gave moments to 7 of 18 that have no magnetic order, and made weak magnets' moments several times too large. Its competing phases and elements may have used any of our builds. Put on one zero, their energies agreed within 0.13 meV per atom in nine of ten, but about one magnetic run in fifty ended in another state."}, "notes": ["The moments are spins alone, and a site's is that within a sphere whose radius is about 0.4 of its atom's shortest bond.", "The polarisation is averaged over about 0.1 eV."], "caution": "Some of these results are doubtful; see the notes after them.", "structure": {"origin_choice": 2, "cell": {"a": 5.333, "b": 7.599, "c": 15.945}, "sites": [["Ti", "16g", 0.125, 0.125, 0.3023], ["Rh", "8a", 0.125, 0.125, 0.125], ["Cu", "8b", 0.125, 0.125, 0.625], ["Cu", "16g", 0.125, 0.125, 0.4659]], "relaxed_in": "r²SCAN", "starting_structure": "a calculated one from the Alexandria database"}, "values": {"magnetic_order": "ferromagnetic", "kind_of_order_is_decided_in_this_method": false, "net_moment_μB_per_formula_unit": 0.85, "magnetisation_T": 0.12, "site_moments_μB": {"Ti": 0.31, "Rh": -0.05}, "spin_polarisation_at_fermi_level_percent": 21, "list_of_orders": [{"order": "parallel spins", "energy_meV_per_magnetic_atom": 0}, {"order": "spins opposed in half of the Ti–Ti pairs at 3.53 Å", "energy_meV_per_magnetic_atom": 0.5}, {"order": "spins opposed in all of the Ti–Ti pairs at 3.53 Å", "energy_meV_per_magnetic_atom": 0.6}, {"order": "no moments", "energy_meV_per_magnetic_atom": 9.6}]}, "ground_state": {"method": "r²SCAN", "program": "dft", "energy_above_hull_meV_per_atom": 80}, "notes_on_the_results": {"notes": ["By their coarse meshes of k-points, the list's energies can be several meV off.", "The magnetic order is undecided, since the lowest states are too close to rank with confidence. One of them has a net moment of 0.4 μB per formula unit, and the values are for another. DFT often gives a metal weak moments that the real one lacks, so this one's may not be real.", "This is the lowest state found from 11 collinear starts. The list's distances and energies, per Ti, are from rougher runs with fewer k-points, on the structure relaxed from parallel spins. With the full k-points, and relaxed only where that promised a gain, the best other state lies 0.5 meV per Ti higher."]}}